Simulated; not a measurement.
{"formula": "Tl2FeSbF6", "space_group": "P2_1/m", "property": "Mössbauer parameters", "of": {"nucleus": "121Sb"}, "method": {"name": "r²SCAN+rVV10", "program": "dft", "known_error": "In our tests its isomer shifts missed 16 measured ones by 0.5 mm/s on average, and its quadrupole couplings missed 83 measured ones of various elements, three of them Sb's, by 10% in the median."}, "notes": ["The parameters are for atoms at rest. Velocities are for the γ ray of 37.13 keV. They are calculated without the U, on the structure and in the magnetic order that r²SCAN+U+rVV10 gave. The coupling is eQVzz, for the ground level's tabulated quadrupole moment Q of −543 mb (Stone, IAEA, INDC(NDS)-0833, 2021).", "The hyperfine field rests on the calculated magnetic order, leaves out its orbital and dipolar parts, and isn't given as a value. At Sb in Pd₂MnSb it was 15% too large (Phys. Rev. C 13, OSTI 7362589).", "The isomer shift is against InSb, from the density at the nucleus by a straight line that is fitted to the measured shifts of 16 sites. In our tests that line put InSb itself at +0.47 mm/s, and not at zero. How well it ranks similar crystals hasn't been tested.", "Spin–orbit coupling is left out, which can move the gradients at and beside Tl and Sb. In our tests it moved some heavy elements' by next to nothing, and Bi's in Bi₂Se₃ by over half.", "The gradients are those of the magnetic state, whose order, uneven filling of the orbitals or slight distortion can give a site a gradient or an asymmetry that the structure's symmetry forbids.", "The remaining notes are on the crystal's structure and ground state.", "In our tests on five chlorides and bromides, the gap in r²SCAN with a U was up to 1.5 eV too narrow. We have tested no fluoride, whose gap may be several eV too narrow.", "r²SCAN+U+rVV10 can choose the wrong magnetic order, or give one to a crystal that really has none.", "With a U, an order of the d orbitals can distort a crystal far more than it really does."], "caution": "Some of these results are doubtful; see the notes after them.", "structure": {"cell": {"a": 5.61, "b": 10.141, "c": 6.086, "beta": 90.16}, "sites": [["Tl", "4f", 0.2406, 0.0023, 0.2526], ["Fe", "2e", 0.7321, 0.25, 0.314], ["Sb", "2e", 0.2299, 0.25, 0.8085], ["F", "2e", 0.0631, 0.25, 0.4815], ["F", "2e", 0.4188, 0.25, 0.123], ["F", "2e", 0.5668, 0.25, 0.6368], ["F", "2e", 0.9065, 0.25, 0.0121], ["F", "4f", 0.2889, 0.5561, 0.6637]], "relaxed_in": "r²SCAN+U+rVV10 (U = 2.5 eV on Fe)", "starting_structure": "a calculated one from the Alexandria database"}, "values": {"sites": {"Sb": {"isomer_shift_mm_per_s": -8.33, "quadrupole_coupling_mm_per_s": 30.35, "Vzz_1e21_V_per_m2": -69.2, "asymmetry": 0.04, "Vzz_axis": "along b", "contact_hyperfine_field_T": null}}}, "ground_state": {"method": "r²SCAN+U+rVV10", "program": "dft", "energy_above_hull_meV_per_atom": 179, "magnetic_order": "antiferromagnetic"}, "notes_on_the_results": {"notes": ["At Sb the calculation gives a contact hyperfine field of size 44.1 T.", "By Löwdin's projections, Sb's valence shell holds 1.84 s and 1.89 p electrons, of which the p orbital along the axis of Vzz holds 1.05 electrons, and the two across it 0.42 each on average. These counts move charge from anions to cations, so they compare only between sites with like neighbours, and to about 0.03 electron. In our tests such counts followed large changes of a gradient, but not always those of about 10%. In a few test crystals an s electron was worth about −19 mm/s of shift, and a p electron +1.", "By the DFT code in r²SCAN+rVV10 the crystal is a metal, with moments of up to 3.46 μB, so these values are of another state than the DFT code's in r²SCAN+U+rVV10.", "The remaining notes are on the crystal's structure and ground state.", "The crystal's relaxation began in space group Pmmn with 20 atoms in the primitive cell, and didn't keep that symmetry.", "The electrons with a U may settle in several states, and this is the lowest that a search found in this cell."]}, "run_times": {"this_property": ["r²SCAN+rVV10 single point, 3 runs (40 atoms, spin-polarised): from 3.0 min (16 k-points) to 14 min (144 k-points) on 16 vCPUs (Intel Xeon), summing to 29 min.", "r²SCAN+rVV10 single point with electric field gradients, 2 runs (40 atoms, spin-polarised): 10 min (90 k-points) and 14 min (160 k-points) on 16 vCPUs (Intel Xeon).", "Together these used 14 vCPU-hours."]}}